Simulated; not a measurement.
{"formula": "Ni2Zn", "space_group": "Pnma", "property": "magnetic ground state among collinear orders", "method": {"name": "r²SCAN", "program": "dft", "known_error": "On metals of V to Ni other than oxides and halides in our tests, it told rightly whether a magnet has a net moment or is an antiferromagnet in 82 of 96, made strong magnets' net moments 14% too large on average, and gave moments to 13 of 22 that have no magnetic order. Its competing phases and elements may have used any of our builds. Put on one zero, their energies agreed within 0.13 meV per atom in nine of ten, but about one magnetic run in fifty ended in another state."}, "notes": ["The moments are spins alone, and a site's is that within a sphere whose radius is about 0.4 of its atom's shortest bond.", "A label such as Ni1 counts that element's sites, in the structure's order.", "Moments that are too large can reverse the polarisation's sign, as they do in iron.", "In our tests r²SCAN made most magnetic metals' net moments too large, a few by over half. A weak moment can be several times too large, and even a large one may not be real."], "caution": "Some of these results are doubtful; see the notes after them.", "values": {"magnetic_order": "ferromagnetic", "kind_of_order_is_decided_in_this_method": true, "net_moment_μB_per_formula_unit": 0.4, "magnetisation_T": 0.14, "site_moments_μB": {"Ni1": 0.26, "Ni2": 0.21}, "spin_polarisation_at_fermi_level_percent": -32, "list_of_orders": [{"order": "parallel spins", "energy_meV_per_magnetic_atom": 0}, {"order": "no moments", "energy_meV_per_magnetic_atom": 6.9}]}, "structure": {"cell": {"a": 4.993, "b": 3.607, "c": 7.443}, "sites": [["Ni", "4c", 0.1102, 0.25, 0.2493], ["Ni", "4c", 0.1301, 0.25, 0.5806], ["Zn", "4c", 0.1371, 0.25, 0.9108]], "relaxed_in": "r²SCAN", "starting_structure": "a calculated one from the Alexandria database"}, "ground_state": {"method": "r²SCAN", "program": "dft", "energy_above_hull_meV_per_atom": 29}, "notes_on_the_results": {"notes": ["By their coarse meshes of k-points, the list's energies can be several meV off.", "The polarisation is averaged over about 0.1 eV, and is negative since it favours the minority spin.", "DFT often gives a metal weak moments that the real one lacks, so this one's may not be real.", "This is the lowest state found from 17 collinear starts. The list's distances and energies, per Ni, are from rougher runs with fewer k-points, on the structure relaxed from parallel spins. With the two compared states relaxed and with the full k-points, the best other state lies 7.5 meV per Ni higher."]}}